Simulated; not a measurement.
{"formula": "Sc6SnSi2", "space_group": "Immm", "property": "magnetic ground state among collinear orders", "method": {"name": "r²SCAN", "program": "dft", "known_error": "On metals with no moment on V to Ni or in an f shell in our tests, it told rightly whether a magnet has a net moment or is an antiferromagnet in 4 of 7, gave moments to 7 of 18 that have no magnetic order, and made weak magnets' moments several times too large. Its competing phases and elements may have used any of our builds. Put on one zero, their energies agreed within 0.13 meV per atom in nine of ten, but about one magnetic run in fifty ended in another state."}, "notes": ["The moments are spins alone, and a site's is that within a sphere whose radius is about 0.4 of its atom's shortest bond.", "A label such as Sc1 counts that element's sites, in the structure's order.", "The values with spin–orbit coupling rest on a further run, with no atom moved and the spins started along c. All the others leave it out."], "caution": "Some of these results are doubtful; see the notes after them.", "structure": {"cell": {"a": 8.783, "b": 8.848, "c": 9.846}, "sites": [["Sc", "8l", 0, 0.2042, 0.2443], ["Sc", "8m", 0.297, 0, 0.3224], ["Sc", "8n", 0.282, 0.191, 0], ["Sn", "2a", 0, 0, 0], ["Sn", "2c", 0.5, 0.5, 0], ["Si", "4g", 0, 0.3599, 0], ["Si", "4j", 0.5, 0, 0.1205]], "relaxed_in": "r²SCAN", "starting_structure": "a calculated one from the Alexandria database"}, "values": {"magnetic_order": "antiferromagnetic", "kind_of_order_is_decided_in_this_method": true, "net_moment_μB_per_formula_unit": 0.0, "site_moments_μB": {"Sc1": [0.37, -0.37], "Sc2": [0.17, -0.17], "Sc3": [0.23, -0.23], "Sn1": [0.04, -0.04], "Sn2": [0.1, -0.1]}, "with_spin_orbit": {"sizes_of_spin_moments_μB": {"Sc": {"from": 0.17, "to": 0.37}}}, "without_it_on_the_same_k_points": {"sizes_of_spin_moments_μB": {"Sc": {"from": 0.17, "to": 0.37}}}, "list_of_orders": [{"order": "the ground state's order (spins opposed in all of the Sc1–Sc2 pairs at 3.21 Å, none of the Sc2–Sc2 pairs at 3.52 Å, none of the Sc1–Sc1 pairs at 3.62 Å and all at 4.46 Å)", "energy_meV_per_magnetic_atom": -4.4}, {"order": "parallel spins", "energy_meV_per_magnetic_atom": 0}, {"order": "spins opposed in none of the Sc1–Sc1 pairs at 3.62 Å and all at 4.46 Å (0.3 μB on only 1/3 of the Sc)", "energy_meV_per_magnetic_atom": 11.7}]}, "ground_state": {"method": "r²SCAN", "program": "dft", "energy_above_hull_meV_per_atom": 51}, "notes_on_the_results": {"notes": ["By their coarse meshes of k-points, the list's energies can be several meV off.", "Spins are parallel out to 3.38 Å, and opposed in all of the Sc1–Sc3 pairs at 3.45 Å and in none of the Sc1–Sc1 pairs at 3.61 Å. That leaves out the Sc atoms with smaller moments. DFT often gives a metal weak moments that the real one lacks, so this one's may not be real.", "This is the lowest state found from 22 collinear starts. The list's distances and energies, per magnetic atom, are from rougher runs with fewer k-points, on the structure relaxed from parallel spins. With the two compared states relaxed and with the full k-points, this state lies 5.9 meV per magnetic atom below parallel spins. The list leaves out further states, from +12.3 up. The atoms that count as magnetic here are 2/3 of the Sc."]}}